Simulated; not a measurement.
{"formula": "Tl4Sm3ErS8", "space_group": "R-3m", "property": "relaxed structure and formation energy", "method": {"name": "r²SCAN+rVV10", "program": "our DFT code"}, "notes": ["A learned potential took the relaxation's first steps, and DFT finished it. No distortion of lower symmetry was looked for, except any that an order of spins or orbitals brings, so the crystal may be unstable against one.", "The values with spin–orbit coupling rest on a further run, with no atom moved. All the others leave it out. In our tests on six compounds, our DFT code and VASP differed by 0.01 eV per atom on average in the coupling's effect on the formation energy.", "The hull is built from a list of measured and predicted phases of these elements, in the same method. Most of those were relaxed by a learned potential and then loosely by DFT, which in a few left the potential's cell as it was.", "A label such as Tl1 counts that element's sites, in the structure's order.", "Our list of phases has no other structure of this formula, so none was compared.", "Sm and Er are calculated as trivalent, with their 4f electrons held in the core, so those moments and levels are left out. Their PAW files are pslibrary's, regenerated with an added f projector that was set by agreement with VASP.", "Holding 4f in the core leaves false steps in formation energy from one lanthanide to the next. The energy above the hull mostly cancels these steps. A frozen 4f shell overstates the lanthanides' contraction. In our r²SCAN tests against measured cells, insulators' volumes were typically 2% too large with Pr or Nd and 1 to 2% too small with Dy to Tm, against 0.5% too large with Y, La or Lu. Sm's empty 4f level may really lie below the conduction band, and narrow the gap.", "The gap in r²SCAN+rVV10 is typically 20 to 30% too narrow, by our tests.", "Its values with spin–orbit coupling are our DFT code's without it, plus the changes that VASP finds in r²SCAN, since our DFT code can't add it with our PAW files that hold 4f electrons in the core."], "caution": "Some of these results are doubtful; see the notes after them.", "values": {"formation_energy_eV_per_atom": -1.713, "energy_above_hull_meV_per_atom": 3, "band_gap_eV": 1.71, "density_g_per_cm3": 6.65, "volume_Å3_per_atom": 26.42, "magnetic_order_without_4f_moments": "none", "formation_energy_with_spin_orbit_eV_per_atom": -1.676, "band_gap_with_spin_orbit_eV": 1.68, "dimensions_of_bonding": 3, "is_polar": false, "nearest_neighbours_Å": {"Er–S": 2.74, "Sm–S": 2.79, "Tl–S": 3.2}, "neighbours": {"Tl1": "6 S at 3.26 Å [TlS₆ octahedron, angles 79 to 101°]", "Tl2": "6 S (4 at 3.20 and 2 at 3.21 Å) [TlS₆ octahedron, angles 76 to 104°]", "Sm": "6 S (2 at 2.79 and 4 at 2.80 Å) [SmS₆ octahedron, angles 85 to 95°]", "Er": "6 S at 2.74 Å [ErS₆ octahedron]", "S1": "3 Sm at 2.79 Å and 3 Tl at 3.21 Å", "S2": "1 Er at 2.74 Å, 2 Sm at 2.80 Å and 3 Tl (2 at 3.20 and 1 at 3.26 Å)"}, "lowest_mixture_of_other_formulas": [{"formula": "TlSmS2", "space_group": "R-3m", "share_of_atoms": 0.75, "formation_energy_eV_per_atom": -1.707, "structure_is_from": "the Materials Project"}, {"formula": "TlErS2", "space_group": "R-3m", "share_of_atoms": 0.25, "formation_energy_eV_per_atom": -1.74, "structure_is_from": "the Materials Project"}], "energy_above_that_mixture_meV_per_atom": 3}, "structure": {"cell": {"a": 8.095, "c": 22.345}, "sites": [["Tl", "3a", 0, 0, 0], ["Tl", "9e", 0.5, 0, 0], ["Sm", "9d", 0.5, 0, 0.5], ["Er", "3b", 0, 0, 0.5], ["S", "6c", 0, 0, 0.2351], ["S", "18h", 0.163, 0.837, 0.5673]], "relaxed_in": "r²SCAN+rVV10", "before_relaxation": {"source": "a calculated one from the Alexandria database", "space_group": "R-3m", "cell": {"a": 8.188, "c": 22.533}, "sites": [["Tl", "3a", 0, 0, 0], ["Tl", "9e", 0.5, 0, 0], ["Sm", "9d", 0.5, 0, 0.5], ["Er", "3b", 0, 0, 0.5], ["S", "6c", 0, 0, 0.2343], ["S", "18h", 0.1632, 0.8368, 0.5666]]}}, "notes_on_the_results": {"notes": ["Through its 6 S, Tl1 shares edges with 6 Tl and 6 Sm, and corners with 6 Er. Through its 6 S, Tl2 shares edges with 6 Tl, 4 Sm and 2 Er, and corners with 6 Sm. Through its 6 S, Sm shares edges with 6 Tl, 4 Sm and 2 Er, and corners with 6 Tl. Through its 6 S, Er shares edges with 6 Tl and 6 Sm, and corners with 6 Tl.", "The formation energy is relative to hcp Tl, rhombohedral Sm, hcp Er (taken without spin, though weak 5d moments would lower that metal by about 20 meV per atom in r²SCAN with 4f frozen) and orthorhombic S₈.", "No moments survive from a start with parallel spins.", "Whether the band gap is direct is left open, since the calculated cell is nearly 4 copies of a smaller one, whose bands it folds together.", "In VASP's r²SCAN, the gap with spin–orbit coupling is 1.74 eV, against 1.76 eV without it."], "on_the_method": {"known_error": "On compounds with a large volume per atom in our tests, it missed measured formation enthalpies by 0.06 eV per atom and volumes by 1.7% on average. Its competing phases and elements may have used any of our builds. Put on one zero, their energies agreed within 0.13 meV per atom in nine of ten, but about one magnetic run in fifty ended in another state."}}, "run_times": {"relaxation_and_ground_state": ["The learned potential PET-OMat, first guess at the structure, which DFT may not use (16 atoms): 7 s on 4 vCPUs (AMD EPYC).", "Our DFT code, r²SCAN+rVV10 single point (16 atoms, 25 k-points, spin-polarised): 20 s on 4 vCPUs (Intel Xeon).", "Our DFT code, r²SCAN+rVV10 relaxation, 2 runs (16 atoms): 11 s (25 k-points, 5 steps) and 12 s (100 k-points, 2 steps) on 16 vCPUs (Intel Xeon).", "Our DFT code, r²SCAN+rVV10 single point with band energies (16 atoms, 25 k-points, bands at 35 k-points): 10 s on 16 vCPUs (Intel Xeon).", "Our DFT code, r²SCAN+rVV10 single point with band energies (16 atoms, 25 k-points, bands at 14 k-points): 24 s on 4 vCPUs (Intel Xeon)."]}}